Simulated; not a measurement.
{"formula": "La3HfP5", "space_group": "P6_3/mcm", "property": "electric field gradients and quadrupole couplings", "method": {"name": "r²SCAN", "program": "dft", "known_error": "In our tests on 74 crystals, 83 quadrupole couplings of various elements lay typically 10% from the measured ones, and within 25% four times in five, though small ones can be far off."}, "notes": ["The gradients are for atoms at rest. Vzz is the tensor's principal value of largest size. A coupling is the size of eQVzz/h, for the isotope's tabulated quadrupole moment Q (Stone, IAEA, INDC(NDS)-0833, 2021). A site's number counts its element's sites in the structure's order.", "Spin–orbit coupling is left out, which can move the gradients at and beside Hf. In our tests it moved some heavy elements' by next to nothing, and Bi's in Bi₂Se₃ by over half."], "caution": "Some of these results are doubtful; see the notes after them.", "values": {"sites": {"La": {"Vzz_1e21_V_per_m2": 8.24, "asymmetry": 0.67, "Vzz_axis": "along c", "isotope": "139La", "quadrupole_coupling_size_MHz": 41.1, "highest_NQR_line_MHz": 8.38}, "Hf": {"Vzz_1e21_V_per_m2": -11.0, "asymmetry": 0.0, "isotope": "177Hf", "quadrupole_coupling_size_MHz": 895, "highest_NQR_line_MHz": 192}, "P1": {"Vzz_1e21_V_per_m2": 12.3, "asymmetry": 0.0}, "P2": {"Vzz_1e21_V_per_m2": 1.6, "asymmetry": 0.31}}}, "structure": {"cell": {"a": 8.808, "c": 5.986}, "sites": [["La", "6g", 0.3842, 0, 0.25], ["Hf", "2b", 0, 0, 0], ["P", "4d", "1/3", "2/3", 0], ["P", "6g", 0.754, 0, 0.25]], "relaxed_in": "r²SCAN", "starting_structure": "a guess, made by putting other elements into another crystal's structure, and relaxing or resizing it with learned potentials"}, "ground_state": {"method": "r²SCAN", "program": "dft", "energy_above_hull_meV_per_atom": 95, "magnetic_order": "none"}, "notes_on_the_results": {"notes": ["At Hf, P1 and P2, a coarser mesh of k-points may change the gradient by up to a quarter, or by 0.04 × 10²¹ V/m² where it is small."]}, "run_times": {"this_property": ["r²SCAN single point with electric field gradients, 2 runs (18 atoms): 17 s (324 k-points) and 19 s (704 k-points) on 16 vCPUs (AMD EPYC)."]}}